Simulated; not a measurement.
{"formula": "NaCr2MoF8", "space_group": "C2/m", "property": "band gap", "method": {"name": "HSE06, without phonons or spin–orbit coupling", "program": "dft", "known_error": "In our tests on 44 magnetic insulators of 3d metals, HSE06 missed the measured gap, mostly an edge of absorption, by 0.7 eV on average, and was usually too wide."}, "notes": ["Whether the gap is direct is judged in the zone of the magnetic cell, which is twice as large as the crystal's primitive cell and folds its bands.", "Excitations within a partly filled d shell can absorb light far below this gap.", "An atomic sphere holds only a third to three quarters of a 4d or 5d ion's spin.", "The remaining notes are on the crystal's structure and ground state.", "The gap in r²SCAN+U may be too narrow, but a U on Mo or W can also open a gap in a crystal that is really a metal.", "r²SCAN+U can choose the wrong magnetic order, or give one to a crystal that really has none."], "caution": "The crystal's structure or ground state is in some doubt; see the notes after the results.", "values": {"band_gap_eV": 3.42, "gap_type": "indirect", "least_direct_gap_eV": 3.5, "sizes_of_the_largest_moments_within_atomic_spheres_μB": {"Cr": 3.08, "Mo": 1.77}}, "structure": {"cell": {"a": 7.04, "b": 6.728, "c": 6.878, "beta": 94.9}, "sites": [["Na", "2a", 0, 0, 0], ["Cr", "4i", 0.4914, 0, 0.757], ["Mo", "2c", 0, 0, 0.5], ["F", "4i", 0.2958, 0, 0.5259], ["F", "4i", 0.3148, 0, 0.0255], ["F", "8j", 0.0013, 0.2015, 0.7276]], "relaxed_in": "r²SCAN+U (U = 1 eV on Cr and 2.7 eV on Mo)", "starting_structure": "a calculated one from the Alexandria database"}, "ground_state": {"method": "r²SCAN+U", "program": "dft", "energy_above_hull_meV_per_atom": 87, "band_gap_eV": 2.12, "magnetic_order": "antiferromagnetic"}, "notes_on_the_results": {"notes": ["The remaining notes are on the crystal's structure and ground state.", "The lowest calculated mixture of competing phases rests on the fitted energy of Mo, with which that metal's compounds are usually off by 0.1 eV for each of its atoms, and seldom by over 0.3. Alloys and other metal-rich compounds of Mo are left out in r²SCAN+U, and one of them might lower the mixture."]}, "run_times": {"this_property": ["HSE06 single point with band energies (24 atoms, 3×3×3 k-mesh, bands at 8 k-points, spin-polarised): 1.9 min on 16 vCPUs (Intel Xeon)."]}}